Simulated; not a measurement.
{"formula": "MnAlCr2Se6", "space_group": "R3", "property": "Bader charges", "method": {"name": "r²SCAN, with Bader's analysis of the density", "program": "our DFT code", "known_error": "In our tests on over 100 crystals, our DFT code's and VASP's mean charges of an element differed by 0.01 e in the median, and by about 0.3 e at most, in perchlorates, where our DFT code's match a calculation with all the electrons."}, "notes": ["A Bader charge is not an oxidation state: in a salt it's usually smaller, and in an alloy it also counts how the atoms share the space.", "Our own script averages the atoms' charges, and gives any maximum of the density on a bond between two like atoms of a non-metal or metalloid to those atoms.", "Electrons between the atoms, as in an electride, count as an atom's unless the density has a maximum there.", "The remaining notes are on the crystal's structure and ground state.", "Without a U, r²SCAN can turn an insulating sulfide or selenide with moments into a metal, as r²SCAN did GaV₄S₈ in our tests, though most such metals had no gap in HSE06 either.", "r²SCAN can give a metal moments that are too large, or that the real one lacks, and can choose the wrong order."], "caution": "The crystal's structure or ground state is in some doubt; see the notes after the results.", "structure": {"cell": {"a": 6.416, "c": 17.237}, "sites": [["Mn", "3a", 0, 0, 0], ["Al", "3a", 0, 0, 0.4972], ["Cr", "3a", 0, 0, 0.1917], ["Cr", "3a", 0, 0, 0.6899], ["Se", "9b", 0.0267, 0.669, 0.2615], ["Se", "9b", 0.0229, 0.3536, 0.7635]], "relaxed_in": "r²SCAN", "starting_structure": "a calculated one from the Alexandria database"}, "values": {"mean_charges_e": {"Mn": 1.2, "Al": 2.21, "Cr": 1.26, "Se": -0.99}, "mean_basin_volumes_Å3": {"Mn": 11.3, "Al": 5.7, "Cr": 11.0, "Se": 27.7}}, "ground_state": {"method": "r²SCAN", "program": "our DFT code", "energy_above_hull_meV_per_atom": 93, "magnetic_order": "ferromagnetic"}, "notes_on_the_results": {"notes": ["The remaining notes are on the crystal's structure and ground state.", "The Mn ions lie on a symmetry axis and, by a rough count from the net moment, may have their d level partly filled, and no run started from a Jahn–Teller distortion that alternates from ion to ion. So r²SCAN could have missed a gap that needs such a distortion, or an order of the orbitals or charges."]}, "run_times": {"this_property": ["Our DFT code, r²SCAN single point with Bader charges (10 atoms, 448 k-points, spin-polarised): 57 s on 16 vCPUs (AMD EPYC)."]}}